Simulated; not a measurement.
{"formula": "PrPt2", "space_group": "Fd-3m", "property": "relaxed structure and ground state", "method": {"name": "revPBE+D3", "program": "our DFT code", "in_general": "The crystal is relaxed with density functional theory in our DFT code, a plane-wave PAW code, using revPBE+D3, with spin. That is revPBE, a GGA functional, with the D3(BJ) correction for dispersion forces. DFT starts from a learned potential's guess (PET-MAD or PET-OMat) where that lies near the starting structure, and from the starting structure too where the guess goes far. A few collinear magnetic orders are tried wherever a moment survives, and the relaxation keeps the starting symmetry unless such an order lowers it. All this is at 0 K, for perfectly ordered crystals, without zero-point energy, spin–orbit coupling or a Hubbard U.", "caveats": ["Holding 4f in the core can leave false steps in formation energy against La and Lu, which keep it in the valence. We haven't measured them in revPBE+D3. A frozen 4f shell overstates the lanthanides' contraction. In our r²SCAN tests against measured cells, insulators' volumes were typically 2% too large with Pr or Nd and 1 to 2% too small with Dy to Tm, against 0.5% too large with Y, La or Lu.", "Our PAW files hold the 4f electrons of Pr in the core, as those of a trivalent ion, so its 4f moments and levels are left out unless a method treats that shell by name."]}, "notes": ["Pr is calculated as trivalent, with its 4f electrons held in the core, so their moment and levels are left out. Its PAW file is pslibrary's, regenerated by Quantum ESPRESSO 7.5's atomic code with an added f projector that was set by agreement with VASP.", "Holding 4f in the core can leave false steps in formation energy against La and Lu, which keep it in the valence. We haven't measured them in revPBE+D3. A frozen 4f shell overstates the lanthanides' contraction. In our r²SCAN tests against measured cells, insulators' volumes were typically 2% too large with Pr or Nd and 1 to 2% too small with Dy to Tm, against 0.5% too large with Y, La or Lu."], "structure": {"origin_choice": 2, "cell": {"a": 7.715}, "sites": [["Pr", "8a", 0.125, 0.125, 0.125], ["Pt", "16d", 0.5, 0.5, 0.5]], "relaxed_in": "revPBE+D3", "starting_structure": "a measured one from the Crystallography Open Database", "before_relaxation": {"space_group": "Fd-3m", "origin_choice": 2, "cell": {"a": 7.709}, "sites": [["Pr", "8a", 0.125, 0.125, 0.125], ["Pt", "16d", 0.5, 0.5, 0.5]]}}, "values": {"volume_Å3_per_atom": 19.13, "density_g_per_cm3": 15.37, "formation_energy_eV_per_atom": -0.964, "band_gap_eV": 0.0, "magnetic_order_without_4f_moments": "none"}, "measured": ["Measured at an unlisted temperature: a = 7.709 Å (Cryst. Electr. Field Eff. f-Electron Magn., Proc. 4th Int. Conf. 1981, 13, 1982; COD 1538203). The relaxed volume is 0.2% larger."], "notes_on_the_results": {"notes": ["Relaxed PrPt₂: space group Fd-3m, 6 atoms in the primitive cell, 19.13 Å³ per atom, 15.37 g/cm³", "Neighbours: Pr has 12 Pt at 3.20 Å and 4 Pr at 3.34 Å. Pt has 6 Pt at 2.73 Å and 6 Pr at 3.20 Å [icosahedron].", "Formation energy: −0.964 eV per atom, from double hcp Pr (space group P6_3/mmc) and fcc Pt (space group Fm-3m).", "Magnetism: no moments. No lower state came from starting with parallel spins. Pr's 4f moment is left out, since its 4f electrons are held in the core.", "Band gap (revPBE+D3): none, so it is a metal. Its electrons could fill whole bands, but these overlap the next by at least 0.70 eV. The density of states at the Fermi level, averaged over about 0.1 eV, is 0.29 per eV per atom."]}, "run_times": {"this_calculation": ["The learned potential PET-OMat, first guess at the structure, which DFT may not use (6 atoms): 7 s on 4 vCPUs (Intel Xeon).", "Our DFT code, revPBE+D3 single point, 5 runs (6 atoms): from 1 s (7×7×7 k-mesh, light settings) to 4 s (7×7×7 k-mesh, spin-polarised, light settings) on 4 vCPUs (AMD EPYC), summing to 13 s.", "Our DFT code, revPBE+D3 relaxation (6 atoms, 7×7×7 k-mesh, 5 steps): 9 s on 4 vCPUs (AMD EPYC).", "Our DFT code, revPBE+D3 single point with band energies (6 atoms, 7×7×7 k-mesh, bands at 72 k-points): 4 s on 4 vCPUs (AMD EPYC).", "s-dftd3, D3 dispersion energies at several volumes (6 atoms): 1 s on 4 vCPUs (AMD EPYC).", "Together these used 2.3 vCPU-minutes."]}}